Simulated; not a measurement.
{"formula": "GdNi2", "space_group": "Fd-3m", "property": "optical response and colour of a metal", "method": {"name": "r²SCAN", "program": "dft", "known_error": "In our tests on 21 metals, its reflectance near 633 nm missed the measured one by 4 percentage points in the median, but by 19 to 28 in copper, TiN and AuAl₂, and in an earlier test by 38 in VN."}, "notes": ["The spectrum is that of independent particles, without local fields or spin–orbit coupling. The free electrons' damping isn't calculated, but taken as 0.1 eV. The transitions between bands are smeared by 0.1 eV, and their lifetimes, which would smooth peaks and dips, are left out.", "A reflectance is a flat surface's at normal incidence, and the colour is that of its mirror reflection in daylight. They and ε are means over polarisations. The film is free-standing and has that mean ε, and the sunlight is AM1.5G. The sphere is far smaller than the wavelength, and a value for a range is a mean over photon energy.", "These are the figures of the magnetic order that is given, and can change much with that order. The plasma energy and colour can be far off if the moments are false. r²SCAN misplaces the f levels of Gd, so the transitions from or to them are unreliable.", "The lowest plasmon is taken as the first energy at which ε₁ rises through zero with an ε₂ under 2, or under 5 if that zero is sharp. The strongest peak of energy loss can lie far higher. Over 8 eV ε₁ often grazes zero, so the plasmon can be many eV wide, and another zero could have counted. Its energy hasn't been tested against measurement.", "The remaining notes are on the crystal's structure and ground state.", "r²SCAN can choose the wrong magnetic order in a metal."], "structure": {"origin_choice": 2, "cell": {"a": 7.146}, "sites": [["Gd", "8a", 0.125, 0.125, 0.125], ["Ni", "16d", 0.5, 0.5, 0.5]], "relaxed_in": "r²SCAN", "starting_structure": "a calculated one from the Materials Project"}, "values": {"unscreened_plasma_energy_of_free_electrons_eV": 3.13, "lowest_plasmon_eV": 13.14, "interband_onset_eV": null, "reflectance_percent": {"450 nm": 56, "550 nm": 57, "633 nm": 61, "650 nm": 61}, "permittivity_at_633_nm": {"ε1": -4.8, "ε2": 25}, "interband_ε2": {"0.5 eV": 52, "0.75 eV": 66, "1 eV": 54, "1.25 eV": 41, "1.5 eV": 39, "2 eV": 24, "3 eV": 17, "5 eV": 7.4}, "plasmonic_quality_−ε1/ε2_at_633_nm": 0.19, "colour_CIELAB": {"L*": 81, "a*": 2, "b*": 2, "C*": 3}, "sunlight_absorbed_by_an_opaque_piece_percent": 38, "daylight_through_a_10_nm_film_percent": 20, "absorption_of_a_small_sphere_in_water_um2_per_um3": {"400 to 700 nm": 13, "700 to 1350 nm": 3.6}, "mean_interband_ε2_from_800_to_2500_nm": 51}, "ground_state": {"method": "r²SCAN", "program": "dft", "energy_above_hull_meV_per_atom": 0, "magnetic_order": "ferromagnetic"}, "notes_on_the_results": {"notes": ["The mean ε₁ first rises through zero at 0.39 eV, but with an ε₂ of 67 that is too damped to count as a plasmon. The lowest zero that is sharp, or has little loss, is the plasmon at 13.14 eV.", "Up to 8 eV, the mean ε₂ of the transitions between bands has a local peak of 66 at 0.8 eV. It is already over 1 at 0.3 eV, the lowest energy that is looked at, so no onset is given. A clear window, in which it stays under 1 just above the plasmon, is looked for only where the plasmon lies under 5 eV.", "The absorption of a small sphere of it in water has no strong, clear peak between 0.5 and 5 eV, but rises to 73 μm² per μm³ by 5 eV. The sphere's plasmon needs ε₁ near −3.5 and a small ε₂."]}, "run_times": {"this_property": ["r²SCAN single point with independent-particle optics (6 atoms, 1,024 k-points, 73 empty bands, spin-polarised): 5.6 min on 4 vCPUs (AMD EPYC)."]}}